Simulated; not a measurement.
{"material": "amorphous Al₀.₉Hf₀.₁O₁.₅₅ on GaN", "family": "amorphous insulators on GaN and silicon carbide", "design": {"channel": "GaN", "host": "Al", "guest": "Hf", "share": 0.1, "nitrogen": 0}, "what": "one cell of amorphous Al₀.₉Hf₀.₁O₁.₅₅", "formula": "Al42Hf5O73", "method": "Quenched from the melt with the learned potential PET-MAD, which also gave the vibrations, and relaxed with its cell in r²SCAN (our DFT code). The gap with vibrations is from one snapshot, so its difference from the gap at rest is noisy. A gap is at Γ. It passes over one filled level for every 20 anions, and up to as many empty ones that are spread over fewer than ten atoms. Our DFT code is version 0.2.0, and VASP is version 6.6.1, in our patched build r10. PET-MAD gives forces in two ways, as the gradient of its energy and by a quicker direct prediction, which needn't agree with it. This cell was quenched with the gradient, and the glasses in the method's own check against measurements with the direct forces. The optical permittivity is from r²SCAN in VASP.", "check_against_measurements": {"summary": "Barriers for holes were compared with 18 photoemission values from three groups, mostly of simple oxides on GaN. A change of insulator within one group's values was 0.63 eV off, against 1.03 eV for predicting no change, but among the metal oxides alone it was hardly better than predicting no change. Barriers for electrons failed the same check (1.6 eV off, no better than no change), and oxynitrides, the interface's own dipole and the other properties are unchecked.", "properties": {"barrier for holes": {"bar": "missed, with an error in a change of 0.63 eV, where 0.5 was allowed and predicting no change gives 1.03", "least_change_taken_as_resolved": "0.65 eV"}}, "failed": {"barrier for electrons": "an error in a change of 1.63 eV, against a bar of 0.50 and 1.60 for predicting no change"}}, "known_limit": "Against 12 measured cases on GaN and SiC, ten of this method's conduction edges were within about 0.8 eV, as often high as low. MgO's was about 3 eV too low, and that of an oxide of Al and Ti 1.5 eV too high. So a change in the barrier for electrons between insulators was no better than predicting none.", "caveats": ["By our own rule, a cell is partly crystallised if its cations' strongest Bragg peak is over half a perfect crystal's. Glassy ones have 0.15 to 0.4 of it, and some lie between.", "The hybrid's gaps of these glasses can miss those of real films by about 2 eV either way. Silica's is 9.9 eV against a measured 8.9 (Afanas'ev and Stesmans, 2000), and MgO's barriers on GaN are 2.3 eV for holes and 0.1 for electrons, against a measured 1.2 and 2.8 (Supardan and colleagues, 2019)."], "quench_ps": 13.8, "partly_crystallised": false, "density_g_cm3": 4.023, "optical_permittivity_zz": 2.971, "gap_ev": {"r2scan": 4.426, "hse06": 5.492, "dielectric_dependent_pbe0": 7.103, "dielectric_dependent_pbe0_with_vibrations": 6.884}, "cations": {"Al": {"anions_around": 4.5, "median_bond_angstrom": 1.804}, "Hf": {"anions_around": 6.6, "median_bond_angstrom": 2.113}}, "largest_force_left_ev_angstrom": 0.032, "structure_from_learned_potential": {"lattice_angstrom": [[10.989, 0.0, 0.0], [0.0, 10.989, 0.0], [0.0, 0.0, 10.989]], "sites_fractional": [["O", 0.6019, 0.8558, 0.2652], ["O", 0.9657, 0.2408, 0.1224], ["O", 0.312, 0.994, 0.6605], ["O", 0.2027, 0.5906, 0.2011], ["O", 0.6717, 0.5136, 0.6376], ["Al", 0.4358, 0.8872, 0.9042], ["Al", 0.6993, 0.4143, 0.5089], ["O", 0.8087, 0.2705, 0.2772], ["O", 0.3077, 0.9505, 0.9797], ["O", 0.1298, 0.8639, 0.8333], ["O", 0.1094, 0.151, 0.6789], ["O", 0.5073, 0.017, 0.1334], ["Al", 0.495, 0.7297, 0.7048], ["O", 0.3763, 0.7958, 0.2159], ["Al", 0.7951, 0.259, 0.1051], ["O", 0.453, 0.1729, 0.6357], ["Al", 0.5586, 0.5088, 0.2598], ["O", 0.4061, 0.427, 0.2484], ["O", 0.1693, 0.098, 0.0731], ["Al", 0.644, 0.7419, 0.3729], ["Al", 0.3296, 0.5086, 0.1267], ["Hf", 0.9682, 0.4676, 0.9169], ["Al", 0.6294, 0.9677, 0.4914], ["Al", 0.814, 0.6095, 0.1824], ["Al", 0.2377, 0.7373, 0.2703], ["O", 0.2647, 0.6951, 0.421], ["O", 0.9683, 0.6752, 0.2497], ["O", 0.3126, 0.0253, 0.2459], ["Al", 0.3336, 0.0697, 0.0915], ["O", 0.4604, 0.7411, 0.557], ["Hf", 0.9345, 0.0811, 0.7414], ["O", 0.7351, 0.9116, 0.9414], ["O", 0.3817, 0.4732, 0.4962], ["Al", 0.0751, 0.1282, 0.5222], ["O", 0.7611, 0.1082, 0.8271], ["Al", 0.3582, 0.0906, 0.5094], ["Hf", 0.7272, 0.7279, 0.9146], ["O", 0.0524, 0.8362, 0.0405], ["O", 0.6383, 0.3102, 0.7526], ["O", 0.3235, 0.6595, 0.0081], ["Al", 0.8315, 0.5539, 0.641], ["Al", 0.6923, 0.2013, 0.3618], ["Al", 0.585, 0.4689, 0.7809], ["Al", 0.0508, 0.5356, 0.2154], ["O", 0.2971, 0.1942, 0.8405], ["Al", 0.889, 0.985, 0.3708], ["O", 0.1128, 0.5981, 0.8883], ["O", 0.8566, 0.4573, 0.5088], ["O", 0.6479, 0.0332, 0.6362], ["O", 0.3619, 0.7917, 0.7885], ["Al", 0.9338, 0.8531, 0.5935], ["O", 0.625, 0.7989, 0.7686], ["Al", 0.2726, 0.4541, 0.6088], ["Al", 0.1382, 0.9637, 0.9673], ["Al", 0.4098, 0.6294, 0.4633], ["O", 0.5943, 0.4189, 0.3896], ["O", 0.131, 0.8582, 0.266], ["O", 0.8934, 0.4826, 0.7632], ["O", 0.2889, 0.4014, 0.7619], ["O", 0.8818, 0.6937, 0.5896], ["Al", 0.0442, 0.7446, 0.9045], ["Al", 0.1542, 0.6762, 0.5387], ["O", 0.4101, 0.2082, 0.0572], ["Al", 0.9096, 0.6785, 0.4226], ["O", 0.9345, 0.8389, 0.4267], ["O", 0.1303, 0.3838, 0.5989], ["O", 0.2011, 0.0476, 0.4597], ["O", 0.2375, 0.6069, 0.6566], ["O", 0.9544, 0.022, 0.5511], ["O", 0.1091, 0.8137, 0.6066], ["Al", 0.691, 0.9628, 0.7844], ["O", 0.3431, 0.2333, 0.44], ["O", 0.4934, 0.5661, 0.1108], ["O", 0.7392, 0.0492, 0.3937], ["Al", 0.1676, 0.2825, 0.7523], ["Al", 0.0583, 0.1936, 0.003], ["O", 0.4678, 0.5814, 0.7611], ["O", 0.5482, 0.2126, 0.2923], ["Al", 0.7795, 0.2673, 0.8179], ["O", 0.8631, 0.9203, 0.2153], ["O", 0.0159, 0.0788, 0.3097], ["O", 0.4947, 0.4061, 0.9109], ["O", 0.0466, 0.5863, 0.4612], ["O", 0.5082, 0.0122, 0.8373], ["Al", 0.6108, 0.1899, 0.6453], ["Al", 0.4428, 0.3325, 0.3758], ["O", 0.6362, 0.3094, 0.0765], ["Al", 0.6063, 0.4595, 0.0268], ["Al", 0.9901, 0.8269, 0.1888], ["Al", 0.5578, 0.1788, 0.1317], ["Al", 0.4555, 0.9408, 0.2732], ["O", 0.0007, 0.251, 0.4526], ["O", 0.6803, 0.2542, 0.5163], ["O", 0.8337, 0.3309, 0.9547], ["Al", 0.1663, 0.0128, 0.3078], ["Al", 0.2307, 0.8649, 0.7069], ["O", 0.6725, 0.5463, 0.9036], ["O", 0.7705, 0.6448, 0.3428], ["Al", 0.4446, 0.7191, 0.0925], ["O", 0.6942, 0.5053, 0.1656], ["O", 0.8893, 0.2482, 0.7065], ["O", 0.853, 0.9115, 0.7237], ["O", 0.5359, 0.8044, 0.0003], ["O", 0.6876, 0.825, 0.4956], ["Al", 0.0166, 0.4122, 0.4786], ["Hf", 0.2962, 0.571, 0.8509], ["O", 0.2777, 0.4279, 0.0003], ["O", 0.5215, 0.6394, 0.3474], ["O", 0.0338, 0.4073, 0.3054], ["Al", 0.3685, 0.3088, 0.9361], ["O", 0.9396, 0.522, 0.0954], ["O", 0.7605, 0.7346, 0.0965], ["Al", 0.9715, 0.2493, 0.2896], ["Al", 0.3923, 0.0927, 0.7589], ["Hf", 0.6982, 0.9293, 0.1187], ["O", 0.0809, 0.3162, 0.8929], ["O", 0.021, 0.0686, 0.9074], ["O", 0.4761, 0.9943, 0.4319], ["O", 0.8978, 0.6914, 0.8828], ["O", 0.7184, 0.111, 0.1176]]}, "structure_after_r2scan": {"lattice_angstrom": [[10.743, 0.116, -0.024], [0.116, 11.052, 0.072], [-0.024, 0.072, 11.104]], "sites_fractional": [["O", 0.6029, 0.8534, 0.2624], ["O", 0.9666, 0.246, 0.1254], ["O", 0.3149, 0.9996, 0.6563], ["O", 0.2076, 0.5895, 0.1994], ["O", 0.6689, 0.5217, 0.6347], ["Al", 0.4333, 0.8802, 0.9013], ["Al", 0.7003, 0.4076, 0.5214], ["O", 0.8076, 0.2678, 0.2801], ["O", 0.3076, 0.9508, 0.9776], ["O", 0.1256, 0.8736, 0.8276], ["O", 0.1128, 0.1463, 0.6786], ["O", 0.5074, 0.0193, 0.1339], ["Al", 0.4947, 0.7308, 0.6987], ["O", 0.3753, 0.7941, 0.2146], ["Al", 0.7923, 0.2622, 0.1099], ["O", 0.4633, 0.1757, 0.6434], ["Al", 0.5619, 0.4999, 0.264], ["O", 0.408, 0.4176, 0.2588], ["O", 0.1664, 0.0999, 0.065], ["Al", 0.6418, 0.7379, 0.3705], ["Al", 0.3288, 0.4908, 0.14], ["Hf", 0.9664, 0.4769, 0.9185], ["Al", 0.6287, 0.9614, 0.4851], ["Al", 0.8148, 0.6146, 0.1828], ["Al", 0.2383, 0.7342, 0.2723], ["O", 0.2645, 0.688, 0.4205], ["O", 0.9731, 0.6778, 0.2476], ["O", 0.3092, 0.0264, 0.2399], ["Al", 0.3327, 0.0706, 0.0859], ["O", 0.4623, 0.7368, 0.5514], ["Hf", 0.9359, 0.0799, 0.738], ["O", 0.7339, 0.9177, 0.936], ["O", 0.3875, 0.4669, 0.5028], ["Al", 0.0787, 0.125, 0.523], ["O", 0.7396, 0.12, 0.7931], ["Al", 0.3604, 0.086, 0.5123], ["Hf", 0.7261, 0.7318, 0.9168], ["O", 0.0536, 0.8378, 0.035], ["O", 0.642, 0.3239, 0.7483], ["O", 0.3238, 0.6821, 0.987], ["Al", 0.8316, 0.5569, 0.6404], ["Al", 0.6927, 0.2034, 0.3711], ["Al", 0.5875, 0.4752, 0.7815], ["Al", 0.0528, 0.5356, 0.2168], ["O", 0.2951, 0.1906, 0.8415], ["Al", 0.8875, 0.9834, 0.3609], ["O", 0.1132, 0.5997, 0.8838], ["O", 0.8592, 0.4531, 0.5173], ["O", 0.6402, 0.0183, 0.6281], ["O", 0.3628, 0.7991, 0.7775], ["Al", 0.9327, 0.8548, 0.5924], ["O", 0.6247, 0.795, 0.7684], ["Al", 0.2776, 0.4483, 0.6165], ["Al", 0.1357, 0.9681, 0.9641], ["Al", 0.4127, 0.6218, 0.4656], ["O", 0.6021, 0.4083, 0.3938], ["O", 0.1297, 0.857, 0.2639], ["O", 0.8816, 0.4838, 0.7689], ["O", 0.29, 0.3961, 0.7697], ["O", 0.8867, 0.6941, 0.5895], ["Al", 0.0476, 0.749, 0.9001], ["Al", 0.1554, 0.673, 0.5409], ["O", 0.4079, 0.2107, 0.0545], ["Al", 0.9116, 0.6829, 0.4227], ["O", 0.9349, 0.8418, 0.4268], ["O", 0.1318, 0.3807, 0.6039], ["O", 0.2028, 0.0412, 0.4572], ["O", 0.2382, 0.6001, 0.6577], ["O", 0.9568, 0.0221, 0.5554], ["O", 0.1121, 0.8126, 0.6049], ["Al", 0.6842, 0.9585, 0.7775], ["O", 0.3399, 0.2313, 0.451], ["O", 0.4793, 0.5617, 0.1141], ["O", 0.7381, 0.0477, 0.3924], ["Al", 0.1606, 0.2812, 0.7518], ["Al", 0.0514, 0.1981, 0.0008], ["O", 0.4671, 0.5854, 0.7586], ["O", 0.5456, 0.2076, 0.2995], ["Al", 0.7834, 0.2784, 0.8169], ["O", 0.8639, 0.9233, 0.21], ["O", 0.0137, 0.0797, 0.3084], ["O", 0.4916, 0.4125, 0.911], ["O", 0.048, 0.5844, 0.4607], ["O", 0.5087, 0.0047, 0.8364], ["Al", 0.6272, 0.1786, 0.661], ["Al", 0.4442, 0.326, 0.3872], ["O", 0.6284, 0.3195, 0.0934], ["Al", 0.6021, 0.4645, 0.0282], ["Al", 0.9902, 0.826, 0.1804], ["Al", 0.5544, 0.1828, 0.138], ["Al", 0.4535, 0.9392, 0.2703], ["O", 0.0068, 0.2504, 0.4524], ["O", 0.6903, 0.2468, 0.5271], ["O", 0.8278, 0.331, 0.9588], ["Al", 0.1652, 0.0089, 0.3078], ["Al", 0.2298, 0.8727, 0.702], ["O", 0.6703, 0.5526, 0.9083], ["O", 0.7747, 0.6433, 0.3415], ["Al", 0.4379, 0.7173, 0.09], ["O", 0.6919, 0.5156, 0.164], ["O", 0.9047, 0.2527, 0.7194], ["O", 0.8523, 0.9107, 0.7243], ["O", 0.5385, 0.803, 0.0044], ["O", 0.6897, 0.8188, 0.4899], ["Al", 0.0202, 0.4104, 0.4795], ["Hf", 0.3005, 0.5689, 0.8545], ["O", 0.2761, 0.4312, 0.0058], ["O", 0.5228, 0.6308, 0.3477], ["O", 0.037, 0.4075, 0.3067], ["Al", 0.3636, 0.3114, 0.9299], ["O", 0.9404, 0.524, 0.0973], ["O", 0.7681, 0.7419, 0.0953], ["Al", 0.9741, 0.2501, 0.2911], ["Al", 0.3946, 0.0938, 0.7582], ["Hf", 0.6945, 0.9332, 0.1127], ["O", 0.0789, 0.3209, 0.8941], ["O", 0.0098, 0.0736, 0.9083], ["O", 0.4724, 0.9889, 0.4276], ["O", 0.9002, 0.6891, 0.886], ["O", 0.7166, 0.1156, 0.1105]]}, "run_times": ["r²SCAN and HSE06 on the channel's crystal in our DFT code (4 atoms): 11 s on 16 vCPUs (Intel Xeon).", "melt and quench of the insulator on the channel with PET-MAD, 10 runs (302 atoms): 782 to 4,257 s each on 16 vCPUs (AMD EPYC, Intel Xeon).", "r²SCAN relaxation of the stack in our DFT code, 10 runs (392 atoms): 305 to 552 s each on 16 vCPUs (AMD EPYC, Intel Xeon).", "melt, quench and vibrations of the glass with PET-MAD, on its energy's gradient, 6 runs (120 atoms): 5,559 to 5,728 s each on 4 vCPUs (AMD EPYC).", "r²SCAN relaxation of the glass in our DFT code, 6 runs (120 atoms): 136 to 316 s each on 16 vCPUs (AMD EPYC, Intel Xeon).", "levels of the glass in our DFT code, once with HSE06 and twice with dielectric-dependent PBE0, 6 runs (120 atoms): 265 to 451 s each on 16 vCPUs (AMD EPYC, Intel Xeon)."]}